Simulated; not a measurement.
{"formula": "BaAu2SiS4", "space_group": "I222", "property": "lattice thermal conductivity", "of": {"temperature_K": 300}, "method": {"name": "the phonons' Boltzmann equation with three-phonon, four-phonon and isotope scattering, and wave-like tunnelling between branches, on forces from r²SCAN+rVV10", "program": "The DFT code, phono3py 4.13 and FourPhonon 1.3, with our own scripts for the force constants", "known_error": "In our test of r²SCAN near 300 K on 44 crystals that are bonded in three dimensions, it lay typically 13% above single crystals' measured values and 50% above polycrystals', and one in ten was off by a factor of 2."}, "notes": ["The crystal is taken as perfectly ordered, and any mixing of its elements on one kind of site, as in a solid solution, would usually lower the conductivity, and greatly if their masses differ widely.", "The conductivity is a mean over directions, for the perfect lattice as it is at 0 K, whether or not that survives to this temperature.", "The force constants were fitted to the forces in 178 randomly displaced supercells, with Born charges found by perturbation theory with r²SCAN.", "The strongest bonds set the cubic forces' share, which says little of a loosely held atom.", "The carriers' medians are weighted by the heat that each mode carries, and that of the free path needn't be the product of the other two. These medians follow whichever modes still carry the heat, so more scattering can raise them.", "The carriers' speed along a direction is only its part that way, and the figures that name no direction are of the mean.", "Branches are counted from the lowest at each wavevector.", "The phonons' mesh has 1,386 wavevectors, and a listed mode's share of the heat is that of all its equivalent wavevectors together. The modes nearest Γ also stand for the longer waves that the mesh misses, so their shares, and those of the lowest frequencies, depend on the mesh.", "Tunnelling between branches is in the conductivity, and is left out of the shares of the heat and of the medians.", "Wavevectors q are in the reciprocal axes of the conventional cell.", "The values leave out spin–orbit coupling.", "The remaining notes are on the crystal's structure and ground state.", "The gap in r²SCAN+rVV10 is typically 20 to 30% too narrow, by our tests."], "structure": {"cell": {"a": 6.27, "b": 7.654, "c": 7.998}, "sites": [["Ba", "2a", 0, 0, 0], ["Au", "4j", 0, 0.5, 0.1807], ["Si", "2c", 0, 0, 0.5], ["S", "8k", 0.1894, 0.1667, 0.6567]], "relaxed_in": "r²SCAN+rVV10", "starting_structure": "a calculated one, made by putting other elements into a structure from the Materials Project or the Crystallography Open Database and relaxing it with the learned potential PET-OMat"}, "values": {"conductivity_W_per_m_K": 1.6, "conductivity_by_axis_W_per_m_K": {"a": 2.7, "b": 0.73, "c": 1.4}, "isotopically_pure_conductivity_W_per_m_K": 1.6, "conductivity_in_100_nm_grains_W_per_m_K": 1.2, "conductivity_by_axis_within_one_100_nm_grain_W_per_m_K": {"a": 2.1, "b": 0.56, "c": 1.0}, "frequency_below_which_heat_is_carried_in_100_nm_grains_cm-1": {"50%": 37, "90%": 79}, "percent_of_heat_by_the_lowest_three_branches_in_100_nm_grains": 59, "lattice_thermal_diffusivity_mm2_per_s": 1.0, "isochoric_heat_capacity_MJ_per_m3_K": 1.54, "heat_carriers": {"median_free_path_nm": 14, "median_speed_km_per_s": 1.3, "median_lifetime_ps": 12, "percent_of_heat_capacity_that_carries_half_the_heat": 2.4}, "heat_carriers_along_the_best_direction": {"median_speed_km_per_s": 1.2, "median_lifetime_ps": 9.6, "percent_of_heat_capacity_that_carries_half_the_heat": 2.2}, "heat_carriers_along_the_worst_direction": {"median_speed_km_per_s": 0.88, "median_lifetime_ps": 15, "percent_of_heat_capacity_that_carries_half_the_heat": 0.56}, "frequency_below_which_heat_is_carried_cm-1": {"50%": 31, "90%": 73}, "percent_of_heat_by_frequency_cm-1": {"0 to 20": 26, "20 to 40": 37, "40 to 60": 15, "60 to 80": 15, "80 to 100": 2, "100 to 120": 1, "over 120": 5}, "percent_of_heat_by_branch": {"1": 23, "2": 22, "3": 22, "4": 3, "5": 4, "6": 4, "7 to 24": 21}, "modes_that_carry_the_most_heat": [{"branch": 3, "at": "q = (1/11, 0, 0)", "equivalent_wavevectors": 2, "frequency_cm-1": 19, "speed_km_per_s": 3.7, "lifetime_ps": 65, "percent_of_heat": 2.9}, {"branch": 3, "at": "q = (0, 0, 1/7)", "equivalent_wavevectors": 2, "frequency_cm-1": 18, "speed_km_per_s": 2.8, "lifetime_ps": 86, "percent_of_heat": 2.9}, {"branch": 3, "at": "q = (1/11, 0, 1/7)", "equivalent_wavevectors": 4, "frequency_cm-1": 24, "speed_km_per_s": 3.1, "lifetime_ps": 37, "percent_of_heat": 2.4}, {"branch": 3, "at": "q = (1/11, 1/9, 1/7)", "equivalent_wavevectors": 8, "frequency_cm-1": 27, "speed_km_per_s": 2.9, "lifetime_ps": 21, "percent_of_heat": 2.0}, {"branch": 2, "at": "q = (1/11, 0, 1/7)", "equivalent_wavevectors": 4, "frequency_cm-1": 15, "speed_km_per_s": 1.8, "lifetime_ps": 87, "percent_of_heat": 2.0}, {"branch": 2, "at": "q = (1/11, 1/9, 1/7)", "equivalent_wavevectors": 8, "frequency_cm-1": 16, "speed_km_per_s": 1.8, "lifetime_ps": 46, "percent_of_heat": 1.7}, {"branch": 3, "at": "q = (0, 1/9, 1/7)", "equivalent_wavevectors": 4, "frequency_cm-1": 20, "speed_km_per_s": 2.4, "lifetime_ps": 38, "percent_of_heat": 1.4}, {"branch": 1, "at": "q = (1/11, 0, 0)", "equivalent_wavevectors": 2, "frequency_cm-1": 7, "speed_km_per_s": 1.5, "lifetime_ps": 170, "percent_of_heat": 1.3}], "heat_capacity_weighted_anharmonic_linewidth_percent_of_frequency": 2.7, "cubic_forces_at_classical_thermal_displacements_percent_of_harmonic": 19, "four_phonon_percent_of_heat_carrying_phonons_scattering": 13, "tunnelling_percent_of_conductivity": 4}, "ground_state": {"method": "r²SCAN+rVV10", "program": "dft", "energy_above_hull_meV_per_atom": 29, "magnetic_order": "none"}, "notes_on_the_results": {"notes": ["The conductivity would be 16% higher without four-phonon scattering, and 1% lower in the relaxation-time approximation.", "Our own correction for the longest sound waves, which phono3py's mesh samples poorly, gives 9% of the conductivity.", "The grains' walls are taken to scatter every phonon. The conductivity in grains includes 0.07 W/(m K) of tunnelling, which was calculated again with the walls' scattering added to the modes' widths. The values by axis within one grain include tunnelling.", "Tunnelling isn't calculated again for the mean values without four-phonon scattering and with one isotope of each element, but is held at 0.07 W/(m K).", "By the fitted force constants, the lowest optical mode at Γ is 38 cm⁻¹, with 47% of its kinetic energy on Ba, 38% on Au and 14% on S; and the lowest mode of the waves that double the cell, at q = (1/2, 1/2, 0), is 21 cm⁻¹, with 54% of its kinetic energy on Au, 28% on S and 14% on Ba. Under 40 cm⁻¹ the fit can be off by tens of cm⁻¹, and can hide a weak instability. A mode can be low because its atoms are heavy, so these shares needn't show which atom is held most loosely.", "A separate calculation of its harmonic spectrum, by frozen waves, found no imaginary mode at its own wavevectors."]}, "run_times": {"this_property": ["Drawing of randomly displaced supercells: 1 s on 4 vCPUs (AMD EPYC).", "r²SCAN+rVV10 single point, 146 runs: from 6 s (24 atoms, 18 k-points) to 19 s (40 atoms, 3×3×3 k-mesh) on 16 vCPUs, summing to 24 min.", "r²SCAN+rVV10 single point, 36 runs (24 atoms): from 13 s (9 k-points) to 23 s (12 k-points) on 4 vCPUs (AMD EPYC), summing to 10 min.", "r²SCAN DFPT permittivity and Born charges with their ground state (8 atoms, 96 k-points, further k-points of its own for the field's response): 19 s on 16 vCPUs (AMD EPYC).", "phono3py and FourPhonon, phonon Boltzmann transport with three-phonon scattering and randomly sampled four-phonon processes, after a fit of force constants to given forces (8 atoms, 1,386 three-phonon q-points): 5.6 min on 16 vCPUs (AMD EPYC).", "Together these used 8.8 vCPU-hours."]}}